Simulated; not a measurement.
{"formula": "Y2In3", "space_group": "Cmce", "property": "optical response and colour of a metal", "method": {"name": "r²SCAN", "program": "dft", "known_error": "In our tests on 21 metals, its reflectance near 633 nm missed the measured one by 4 percentage points in the median, but by 19 to 28 in copper, TiN and AuAl₂, and in an earlier test by 38 in VN."}, "notes": ["The spectrum is that of independent particles, without local fields or spin–orbit coupling. The free electrons' damping isn't calculated, but taken as 0.1 eV. The transitions between bands are smeared by 0.1 eV, and their lifetimes, which would smooth peaks and dips, are left out.", "A reflectance is a flat surface's at normal incidence, and the colour is that of its mirror reflection in daylight. They and ε are means over polarisations. The film is free-standing and has that mean ε, and the sunlight is AM1.5G. The sphere is far smaller than the wavelength, and a value for a range is a mean over photon energy. The dip is the lowest clear local minimum from 390 to 750 nm, and its place is only rough.", "The lowest plasmon is taken as the first energy at which ε₁ rises through zero with an ε₂ under 2, or under 5 if that zero is sharp. The strongest peak of energy loss can lie far higher. Over 8 eV ε₁ often grazes zero, so the plasmon can be many eV wide, and another zero could have counted. Its energy hasn't been tested against measurement."], "caution": "The crystal's structure or ground state is in some doubt; see the notes after the results.", "values": {"unscreened_plasma_energy_of_free_electrons_eV": 3.64, "least_unscreened_plasma_energy_over_polarisations_eV": 2.58, "polarisation_of_plasmon_and_onset": "along a", "lowest_plasmon_eV": 12.16, "interband_onset_eV": null, "reflectance_percent": {"450 nm": 53, "550 nm": 50, "633 nm": 50, "650 nm": 52}, "permittivity_at_633_nm": {"ε1": 1.2, "ε2": 16}, "dip_in_reflectance": {"wavelength_nm": 610, "reflectance_percent": 49}, "interband_ε2": {"0.5 eV": 48, "0.75 eV": 27, "1 eV": 23, "1.25 eV": 22, "1.5 eV": 19, "2 eV": 16, "3 eV": 12, "5 eV": 8.3}, "colour_CIELAB": {"L*": 76, "a*": 0, "b*": -2, "C*": 2}, "sunlight_absorbed_by_an_opaque_piece_percent": 45, "daylight_through_a_10_nm_film_percent": 25, "width_of_hyperbolic_range_eV": 0.0, "absorption_of_a_small_sphere_in_water_um2_per_um3": {"400 to 700 nm": 15, "700 to 1350 nm": 5.8}, "mean_interband_ε2_from_800_to_2500_nm": 26}, "structure": {"cell": {"a": 6.181, "b": 10.584, "c": 8.226}, "sites": [["Y", "8f", 0, 0.1495, 0.3979], ["In", "4a", 0, 0, 0], ["In", "8e", 0.25, 0.3824, 0.25]], "relaxed_in": "r²SCAN", "starting_structure": "a guess, made by putting other elements into a known structure and scaling its cell"}, "ground_state": {"method": "r²SCAN", "program": "dft", "energy_above_hull_meV_per_atom": 123, "magnetic_order": "none"}, "notes_on_the_results": {"notes": ["The free electrons' plasma energy is 3.64 eV (4.6 along a, 2.6 along b and 3.5 along c). The plasmon is given for light polarised along a, where the crystal conducts best. With the transitions between bands, the lowest plasmon lies at 12.16 eV, where that polarisation's ε₁ rises through zero and ε₂, with the free electrons' part, is 0.15.", "For light polarised along a, the ε₂ of the transitions between bands is already over 1 at 0.3 eV, the lowest energy that is looked at, so no onset is given. A clear window, in which it stays under 1 just above the plasmon, is looked for only where the plasmon lies under 5 eV.", "At 633 nm, by axis, ε is −5.1 + 18i along a, 5.8 + 16i along b and 2.9 + 16i along c. Depending on the polarisation, it reflects 58% along a, 45% along b and 47% along c, a contrast of 13 points.", "The absorption of a small sphere of it in water has no strong, clear peak between 0.5 and 5 eV, but rises to 64 μm² per μm³ by 5 eV. The sphere's plasmon needs ε₁ near −3.5 and a small ε₂.", "From 0.63 eV to 2.59 eV, ε₁ is negative for one polarisation and positive for another, and that is the widest of several such stretches. But to count as hyperbolic it has to be larger in size than ε₂ in both, and no such range is 0.05 eV wide. Within that stretch it comes nearest at 1.24 eV, where ε is −12 + 25i along a, 11 + 21i along b and −1.9 + 24i along c.", "The remaining notes are on the crystal's structure and ground state.", "Another structure of this formula, one from Alexandria in space group Fdd2, lies 104 meV per atom below the crystal."]}, "run_times": {"this_property": ["r²SCAN single point with independent-particle optics (10 atoms, 240 k-points, 157 bands, k·p interpolation between the k-points): 3.2 min on 4 vCPUs (Intel Xeon)."]}}